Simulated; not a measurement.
{"formula": "YAgOS", "space_group": "Pcca", "property": "orbital make-up of the electronic states", "method": {"name": "r²SCAN, with Löwdin's projections of the states", "program": "our DFT code", "known_error": "In our tests on 61 crystals, our DFT code and VASP agreed within 0.05 eV on a centre and 1 point on a share nine times in ten, but another choice of orbitals often changes a share by 10 to 60% of itself, and typically moves a centre by 0.1 eV, or by 0.3 for an early metal's d and 0.7 for a metal's p."}, "notes": ["Our DFT code projects the states on free atoms' orbitals, made orthogonal by Löwdin's method, and our own script averages over energy, so counts and shares are approximate.", "A shell's centre is the mean energy of the middle 80% of its filled states, over all its element's atoms, and its marks are the means around their 10% and 90% points. Its count includes its share of the bonds, so a formally empty shell has one too.", "What a shell has below the lowest energy that is counted, as in the 2s bands of N, O and F, is left out, so its count can be short.", "Energies are from the valence-band top, and states are counted down to −12 eV. A shell may have gaps between its marks, so its centre is a mean and needn't be a level. Weight in a distant band can pull a mark far out, and the centre too.", "The shares of the highest filled and the lowest empty state are means over any states that are degenerate with them. Those within 0.3 eV can differ, since a flatter band nearby can outweigh that state.", "The d shell of Y is wide enough to take in part of the neighbours' states, so its weight in the filled states can be too high.", "The remaining notes are on the crystal's structure and ground state.", "r²SCAN puts Cu's and Ag's filled d levels too high, so such a compound's gap is typically 0.6 to 1.1 eV too narrow, and can close."], "caution": "Some of these results are doubtful; see the notes after them.", "structure": {"cell": {"a": 5.407, "b": 9.302, "c": 5.518}, "sites": [["Ag", "4d", 0.25, 0, 0.1328], ["Y", "4c", 0, 0.3796, 0.25], ["O", "4e", 0.25, 0.5, 0.001], ["S", "4c", 0, 0.787, 0.25]], "relaxed_in": "r²SCAN", "starting_structure": "a calculated one from the Open Quantum Materials Database"}, "values": {"filled_shells": {"Ag 4d": {"electrons_per_atom": 9.8, "centre_eV": -3.68, "lower_mark_eV": -4.9, "upper_mark_eV": -1.9}, "Y 4d": {"electrons_per_atom": 1.3, "centre_eV": -3.11, "lower_mark_eV": -4.5, "upper_mark_eV": -1.2}, "O 2p": {"electrons_per_atom": 4.9, "centre_eV": -2.75, "lower_mark_eV": -4.0, "upper_mark_eV": -1.4}, "S 3p": {"electrons_per_atom": 4.9, "centre_eV": -2.08, "lower_mark_eV": -4.7, "upper_mark_eV": -0.3}}, "shares_within_0.3_eV_of_the_valence_band_top_percent": {"S 3p": 62, "Ag 4d": 23, "O 2p": 7, "Y 4d": 3, "the rest": 6}, "shares_within_0.3_eV_of_the_conduction_band_bottom_percent": {"Y 4d": 28, "S 3p": 13, "Ag 4d": 4, "O 2p": 3, "the rest": 53}, "shares_of_the_highest_filled_state_percent": {"S 3p": 58, "Ag 4d": 25, "O 2p": 12, "Y 4d": 2, "the rest": 3}, "shares_of_the_lowest_empty_state_percent": {"S 3p": 26, "Ag 4d": 11, "Y 4d": 1, "the rest": 63}}, "ground_state": {"method": "r²SCAN", "program": "our DFT code", "energy_above_hull_meV_per_atom": 52, "magnetic_order": "none"}, "notes_on_the_results": {"notes": ["The rest of the states lies in shells that aren't named, such as most elements' outer s, or in no orbital, as between the atoms. At the conduction-band bottom it is so large that the named shells are a poor description. Most metals' empty p shells aren't projected on, so their neighbours' counts and shares take in part of that weight.", "The remaining notes are on the crystal's structure and ground state.", "The crystal's relaxation began in space group Pba2 with 16 atoms in the primitive cell, and ended within 0.03 Å of the higher symmetry of space group Pcca."]}, "run_times": {"this_property": ["Our DFT code, r²SCAN single point with density of states (16 atoms, 75 k-points, 600-point k-mesh for the density of states): 50 s on 16 vCPUs (Intel Xeon)."]}}